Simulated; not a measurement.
{"formula": "Th3Al2", "space_group": "P4/mbm", "property": "plasma frequency and Fermi velocity", "method": {"name": "r²SCAN", "program": "The DFT code and BoltzTraP2 26.3.1", "known_error": "In our tests on 28 metals, its plasma frequencies missed the measured ones by 13% in the median and were mostly too high, most of all in the magnets Fe and FeSn, at 1.7 and 2.6 times the measured."}, "notes": ["BoltzTraP2 interpolated the bands from 525 irreducible k-points. The sums over the Fermi surface are at 300 K, without spin–orbit coupling. The plasma frequency is Drude's, unscreened. All electrons are taken to have one mean free path λ, which isn't calculated. Correlations that make electrons heavier are left out.", "The remaining notes are on the crystal's structure and ground state.", "A real form can lie above another if it is made at high pressure or temperature. DFT can also misrank two forms, as r²SCAN puts rutile above anatase, and hcp Co above bcc."], "caution": "The crystal's structure or ground state is in some doubt; see the notes after the results.", "values": {"plasma_frequency_eV": 3.79, "rms_fermi_velocity_1e5_m_per_s": 3.4, "resistivity_times_mean_free_path_1e-16_ohm_m2": 13.1, "lowest_plasma_frequency_eV": 2.63, "highest_plasma_frequency_eV": 5.41, "resistivity_times_mean_free_path_along_best_axis_1e-16_ohm_m2": 7.0, "resistivity_times_mean_free_path_along_worst_axis_1e-16_ohm_m2": 23.1}, "structure": {"cell": {"a": 8.6, "c": 3.721}, "sites": [["Th", "2a", 0, 0, 0], ["Th", "4h", 0.1819, 0.6819, 0.5], ["Al", "4g", 0.3879, 0.8879, 0]], "relaxed_in": "r²SCAN", "starting_structure": "a calculated one from the Materials Project"}, "ground_state": {"method": "r²SCAN", "program": "dft", "energy_above_hull_meV_per_atom": 54, "magnetic_order": "none"}, "notes_on_the_results": {"notes": ["The plasma frequency is 2.63 eV in the ab plane and 5.41 along c, with a root mean square of 3.79. On their own k-mesh, these sums have 1.30 states per eV and atom at the Fermi level.", "The resistivity times λ is 23.1 × 10⁻¹⁶ Ω m² in the ab plane and 7.00 along c, with a harmonic mean of 13.1.", "The remaining notes are on the crystal's structure and ground state.", "Another structure of this formula, one built by analogy with a form of Zr₃Al₂, in space group P4_2/mnm, lies 18 meV per atom below the crystal."]}, "run_times": {"this_property": ["r²SCAN single point with band energies (10 atoms, 192 k-points, bands at 42 k-points): 23 s on 4 vCPUs (AMD EPYC).", "r²SCAN single point with band energies, 6 runs (10 atoms, 192 k-points): from 11 s (bands at 96 k-points) to 25 s (bands at 525 k-points) on 16 vCPUs (AMD EPYC), summing to 1.8 min.", "BoltzTraP2, band interpolation and Boltzmann transport, 4 runs (10 atoms, 9 bands): from 4 s (96 irreducible k-points) to 7 s (525 irreducible k-points) on 4 vCPUs (AMD EPYC), summing to 22 s.", "Together these used 32 vCPU-minutes."]}}